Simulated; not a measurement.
{"formula": "La3Zn4In4", "space_group": "Immm", "property": "Bader charges", "method": {"name": "r²SCAN, with Bader's analysis of the density", "program": "our DFT code", "known_error": "In our tests on over 100 crystals, our DFT code's and VASP's mean charges of an element differed by 0.01 e in the median, and by about 0.3 e at most, in perchlorates, where our DFT code's match a calculation with all the electrons."}, "notes": ["Sites are numbered by element in the order of the structure's list, and are given only where an element's atoms differ by 0.05 e or more.", "A Bader charge is not an oxidation state: in a salt it's usually smaller, and in an alloy it also counts how the atoms share the space.", "Our own script averages the atoms' charges, and gives any maximum of the density on a bond between two like atoms of a non-metal or metalloid to those atoms.", "Electrons between the atoms, as in an electride, count as an atom's unless the density has a maximum there."], "caution": "The crystal's structure or ground state is in some doubt; see the notes after the results.", "values": {"mean_charges_e": {"La": 1.35, "Zn": -0.61, "In": -0.4}, "charges_of_unlike_sites_e": {"La1": 1.39, "La2": 1.33, "Zn1": -0.78, "Zn2": -0.44}, "mean_basin_volumes_Å3": {"La": 25.0, "Zn": 21.8, "In": 26.3}}, "structure": {"cell": {"a": 4.651, "b": 7.45, "c": 15.437}, "sites": [["La", "2a", 0, 0, 0], ["La", "4j", 0.5, 0, 0.3727], ["Zn", "4h", 0, 0.1694, 0.5], ["Zn", "4i", 0, 0, 0.2192], ["In", "8l", 0, 0.307, 0.3389]], "relaxed_in": "r²SCAN", "starting_structure": "a calculated one from the Alexandria database"}, "ground_state": {"method": "r²SCAN", "program": "our DFT code", "energy_above_hull_meV_per_atom": 100, "magnetic_order": "ferromagnetic", "kind_of_order_is_decided_in_this_method": false}, "notes_on_the_results": {"notes": ["The remaining notes are on the crystal's structure and ground state.", "The magnetic order is undecided, since the lowest states are too close to rank with confidence. DFT often gives a metal weak moments that the real one lacks, so this one's may not be real."]}, "run_times": {"this_property": ["Our DFT code, r²SCAN single point with Bader charges (11 atoms, 432 k-points, spin-polarised): 50 s on 16 vCPUs (AMD EPYC)."]}}